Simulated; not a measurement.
{"formula": "Y6Co2Ru", "space_group": "Immm", "property": "orbital make-up of the electronic states", "method": {"name": "r²SCAN, with Löwdin's projections of the states", "program": "our DFT code", "known_error": "In our tests on 61 crystals, our DFT code and VASP agreed within 0.05 eV on a centre and 1 point on a share nine times in ten, but another choice of orbitals often changes a share by 10 to 60% of itself, and typically moves a centre by 0.1 eV, or by 0.3 for an early metal's d and 0.7 for a metal's p."}, "notes": ["Our DFT code projects the states on free atoms' orbitals, made orthogonal by Löwdin's method, and our own script averages over energy, so counts and shares are approximate.", "A shell's centre is the mean energy of the middle 80% of its filled states, over all its element's atoms, and its marks are the means around their 10% and 90% points. Its count includes its share of the bonds, so a formally empty shell has one too.", "Energies are from the Fermi level, and states are counted down to −12 eV, or −17 for Y 4d. A shell may have gaps between its marks, so its centre is a mean and needn't be a level. Weight in a distant band can pull a mark far out, and the centre too.", "Densities of states are of both spins, and are converged to about 5%, except beside narrow peaks and in dips. Those at the Fermi level are averaged over about 0.1 eV, so beside a steep edge they take in its tail.", "The rest of the states lies in shells that aren't named, such as most elements' outer s, or in no orbital, as between the atoms. Most metals' empty p shells aren't projected on, so their neighbours' counts and shares take in part of that weight.", "The d shell of Y is wide enough to take in part of the neighbours' states, so its weight in the filled states and at the Fermi level can be too high.", "The remaining notes are on the crystal's structure and ground state.", "r²SCAN puts the magnetic metals Cr, Fe and Co too low in energy beside many of their compounds, so one that has been made can seem unstable, most of all where that element is among its competing phases.", "r²SCAN can give a metal moments that are too large, or that the real one lacks, and can choose the wrong order."], "values": {"filled_shells": {"Y 4d": {"electrons_per_atom": 2.1, "centre_eV": -1.47, "lower_mark_eV": -2.8, "upper_mark_eV": -0.3}, "Co 3d": {"electrons_per_atom": 7.9, "centre_eV": -1.62, "lower_mark_eV": -2.8, "upper_mark_eV": -0.6}, "Ru 4d": {"electrons_per_atom": 7.5, "centre_eV": -1.58, "lower_mark_eV": -2.4, "upper_mark_eV": -0.8}}, "states_at_the_fermi_level_per_eV_per_atom": 0.72, "mean_states_per_eV_per_atom_in_ranges_from_the_fermi_level": {"−1.5 to 0 eV": 1.36, "−0.3 to 0 eV": 0.92, "0 to 0.3 eV": 0.72, "0 to 1.5 eV": 0.83}, "shares_at_the_fermi_level_percent": {"Y 4d": 57, "Co 3d": 24, "Ru 4d": 4, "the rest": 16}, "states_at_the_fermi_level_per_eV_per_atom_of_its_element": {"Y 4d": 0.62, "Co 3d": 0.77, "Ru 4d": 0.27}}, "structure": {"cell": {"a": 9.473, "b": 9.44, "c": 9.54}, "sites": [["Y", "8l", 0, 0.3148, 0.2698], ["Y", "8m", 0.1838, 0, 0.1693], ["Y", "8n", 0.252, 0.3272, 0], ["Co", "4g", 0, 0.164, 0], ["Co", "4i", 0, 0, 0.3891], ["Ru", "2b", 0, 0.5, 0.5], ["Ru", "2d", 0.5, 0, 0.5]], "relaxed_in": "r²SCAN", "starting_structure": "a calculated one from the Alexandria database"}, "ground_state": {"method": "r²SCAN", "program": "our DFT code", "energy_above_hull_meV_per_atom": 75, "magnetic_order": "ferrimagnetic"}, "notes_on_the_results": {"notes": ["Within 1.5 eV of the Fermi level the density of states, per eV and atom and averaged over about 0.1 eV, is highest (2.27) at the lower end of that range. Within 1.5 eV of the Fermi level it is lowest (0.66) at +0.95 eV."]}, "run_times": {"this_property": ["Our DFT code, r²SCAN single point with density of states (18 atoms, 6×6×6 k-mesh, 10×10×10 k-mesh for the density of states, spin-polarised): 4.2 min on 16 vCPUs (Intel Xeon)."]}}